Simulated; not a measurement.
{"formula": "Li3Co3FeO8", "space_group": "C2/m", "property": "refractive index and optical absorption", "method": {"name": "r²SCAN+U by independent particles, moved to HSE06's gap, without excitons, local fields, phonons or spin–orbit coupling", "program": "dft", "known_error": "In our test on pyrite, in which so large a shift was set by d levels, this method put the edge of absorption over 1 eV too high."}, "notes": ["In a magnet one shift for all transitions is crude, and those within an ion's own shell, which colour many such crystals, are missing.", "The onsets share the error of HSE06's gap. In our tests on 44 magnetic insulators of 3d metals, HSE06 missed the measured gap, mostly an edge of absorption, by 0.7 eV on average, and was usually too wide.", "The remaining notes are on the crystal's structure and ground state.", "In our tests on oxides, the gap in r²SCAN with a U missed measured ones by 0.5 eV on average, and was about as often too wide as too narrow.", "r²SCAN+U can choose the wrong magnetic order, or give one to a crystal that really has none."], "caution": "Some of these results are doubtful; see the notes after them.", "values": {"refractive_index_at_long_wavelengths": 2.34, "electronic_permittivity": 5.47, "refractive_index_at_589_nm": 2.48, "refractive_index_at_589_nm_by_polarisation": {"perpendicular to the ab plane": 2.22, "at 3° from a": 2.58, "at 3° from b": 2.63}, "birefringence_at_long_wavelengths": 0.335, "birefringence_at_589_nm": 0.409, "abbe_number": null, "onset_of_direct_absorption_at_1_per_μm_eV": 2.93, "onset_above_band_gap_eV": 0.23, "onset_of_direct_absorption_at_10_per_μm_eV": 3.24, "direct_absorption_at_589_nm_per_μm": 0, "efficiency_of_an_ideal_solar_cell_0.5_μm_thick_by_direct_absorption_percent": 6.0}, "structure": {"cell": {"a": 9.741, "b": 5.564, "c": 5.699, "beta": 123.72}, "sites": [["Li", "2a", 0, 0, 0], ["Li", "4e", 0.25, 0.25, 0], ["Co", "2c", 0, 0, 0.5], ["Co", "4f", 0.25, 0.25, 0.5], ["Fe", "2d", 0, 0.5, 0.5], ["O", "4i", 0.2328, 0, 0.7118], ["O", "4i", 0.2632, 0, 0.2818], ["O", "8j", 0.013, 0.2517, 0.2877]], "relaxed_in": "r²SCAN+U (U = 2.3 eV on Co and 2.5 eV on Fe)", "starting_structure": "a calculated one from the Materials Project"}, "ground_state": {"method": "r²SCAN+U", "program": "dft", "energy_above_hull_meV_per_atom": 65, "magnetic_order": "antiferromagnetic"}, "notes_on_the_results": {"notes": ["The shift to HSE06's gap, of 1.24 eV, is probably set by d or f levels. It would then be false for the other transitions, and this spectrum far from the real one.", "Every transition is moved up by 1.24 eV, which makes the least direct gap 2.70 eV, as in HSE06. That is also its band gap.", "The transition across r²SCAN+U's least direct gap is weak: its Kane energy 2|p|²/m is 0.03 eV, as a mean over polarisations. That is summed over the 2 transitions within about 0.03 eV of the lowest. The first transition at that point whose mean Kane energy is 1 eV or more lies 1.94 eV higher.", "Some polarisation reaches 1 per μm at 2.78 eV, and at 3.01 eV all of them do, a spread of 0.23 eV. The first polarisation lies at 53° from b and the last at 35° from a, 87° apart.", "Up to 10 eV, the mean ε₂, smoothed by 0.1 eV, has peaks of 7.7 at 5.7 eV and 6.5 at 7.2 eV.", "The mean index rises by 0.1393 from 656 to 486 nm, for an Abbe number of 10.6, which doesn't count, since the crystal absorbs at or near those wavelengths.", "Sunlight (AM1.5G) offers 4.0 mA/cm² above the band gap of 2.70 eV, of which a film 500 nm thick on a mirror, with no reflection at its front, absorbs 2.7. With only the radiative loss of a perfect absorber with that gap, a film's efficiency would be 6.0%.", "If this gap lies between the filled and the empty d levels of Co, HSE06 may overstate it, since in pyrite it sets such levels over 1 eV farther apart than GW does (Zhang and Jiang, 2021, Front. Chem. 9, 747972). The onsets would then be too high, and the index too low.", "The remaining notes are on the crystal's structure and ground state.", "Another structure of this formula, one from the Materials Project in space group R-3m, lies 12 meV per atom below the crystal."]}, "run_times": {"this_property": ["HSE06 single point with band energies (30 atoms, 36 k-points, bands at 6 k-points, spin-polarised): 2.2 min on 16 vCPUs (Intel Xeon).", "r²SCAN+U single point with independent-particle optics (30 atoms, 192 k-points, 231 bands, k·p interpolation between the k-points, spin-polarised): 5.2 min on 16 vCPUs (Intel Xeon).", "r²SCAN+U single point with independent-particle optics (30 atoms, 192 k-points, 1 k-point for the optics, 76 empty bands, spin-polarised): 9.7 min on 16 vCPUs (Intel Xeon).", "Together these used 4.5 vCPU-hours."]}}